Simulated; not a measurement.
{"formula": "Ca4MnF10", "space_group": "R-3m", "property": "effective masses", "method": {"name": "r²SCAN+U without spin–orbit coupling or phonons, as the bare bands' conductivity masses, averaged over each edge's carriers at 300 K", "program": "The DFT code and BoltzTraP2 26.3.1"}, "notes": ["A carrier's mass is the harmonic mean over directions.", "The distance to the next band is the least at one k-point, among the states within 0.1 eV of the edge.", "The masses are averaged over magnetic domains.", "The moments are held in their order, which a real crystal may have lost at 300 K. Another order, even of nearly the same energy, can halve or double a heavy mass.", "Values are capped at 50 mₑ. A heavier mass is only rough, and the interpolation's noise can make it far too light.", "These masses can depend strongly on the U, and with the same U two codes differed by a quarter in one of our tests. Real carriers in such a crystal may hop as small polarons, which are left out.", "The remaining notes are on the crystal's structure and ground state.", "In our tests on five chlorides and bromides, the gap in r²SCAN with a U was up to 1.5 eV too narrow. We have tested no fluoride, whose gap may be several eV too narrow.", "r²SCAN+U can choose the wrong magnetic order, or give one to a crystal that really has none."], "caution": "Some of these results are doubtful; see the notes after them.", "values": {"electron_mass_mₑ": 0.78, "electron_masses_by_direction_mₑ": {"in the ab plane": 0.59, "along c": 2.3}, "electron_density_of_states_mass_mₑ": 0.8, "effective_density_of_conduction_states_at_300_K_per_cm3": 1.8e+19, "distance_to_the_next_conduction_band_of_its_spin_eV": 0.67, "hole_mass_mₑ": 5.0, "hole_masses_by_direction_mₑ": {"in the ab plane": 3.4, "along c": "over 50"}, "hole_density_of_states_mass_mₑ": 7.9, "effective_density_of_valence_states_at_300_K_per_cm3": 5.6e+20, "distance_to_the_next_valence_band_of_its_spin_eV": 0.04}, "structure": {"cell": {"a": 3.817, "c": 46.475}, "sites": [["Ca", "6c", 0, 0, 0.2007], ["Ca", "6c", 0, 0, 0.3978], ["Mn", "3a", 0, 0, 0], ["F", "6c", 0, 0, 0.0472], ["F", "6c", 0, 0, 0.1498], ["F", "6c", 0, 0, 0.2517], ["F", "6c", 0, 0, 0.3479], ["F", "6c", 0, 0, 0.4488]], "relaxed_in": "r²SCAN+U (U = 1.7 eV on Mn)", "starting_structure": "a calculated one from the Alexandria database"}, "ground_state": {"method": "r²SCAN+U", "program": "dft", "energy_above_hull_meV_per_atom": 11, "magnetic_order": "antiferromagnetic"}, "notes_on_the_results": {"notes": ["Holes: 3.36 mₑ in the ab plane and over 2100 along c, with a harmonic mean of 5.04. Their density-of-states mass, with all bands and valleys, is 7.90 mₑ. At the edge's own wavevector, the next band of its spin lies 0.14 eV lower. Among the states within 0.1 eV of the edge, that vertical distance falls to about 0.04 eV.", "The magnetic cell is twice as large as the crystal's primitive cell. That folds the bands, so the next band can be the same one, brought from another wavevector."], "on_the_method": {"known_error": "We have no test on magnets or on bands as narrow as its holes', whose masses depend strongly on the functional and the U, and whose real carriers often hop as small polarons."}}, "run_times": {"this_property": ["r²SCAN+U single point with band energies, 6 runs (30 atoms, 256 k-points, spin-polarised): from 46 s (bands at 1 k-point) to 2.7 min (bands at 320 k-points) on 16 vCPUs (AMD EPYC), summing to 8.8 min.", "BoltzTraP2, band interpolation and Boltzmann transport (30 atoms, 8 bands, 328 irreducible k-points): 5 s on 4 vCPUs (AMD EPYC).", "Together these used 2.4 vCPU-hours."]}}